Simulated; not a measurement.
{"formula": "NbRu2Cu", "space_group": "P4/mmm", "property": "orbital make-up of the electronic states", "method": {"name": "r²SCAN, with Löwdin's projections of the states", "program": "our DFT code", "known_error": "In our tests on 61 crystals, our DFT code and VASP agreed within 0.05 eV on a centre and 1 point on a share nine times in ten, but another choice of orbitals often changes a share by 10 to 60% of itself, and typically moves a centre by 0.1 eV, or by 0.3 for an early metal's d and 0.7 for a metal's p."}, "notes": ["Our DFT code projects the states on free atoms' orbitals, made orthogonal by Löwdin's method, and our own script averages over energy, so counts and shares are approximate.", "A shell's centre is the mean energy of the middle 80% of its filled states, over all its element's atoms, and its marks are the means around their 10% and 90% points. Its count includes its share of the bonds, so a formally empty shell has one too.", "Energies are from the Fermi level, and states are counted down to −12 eV, or −17 for Nb 4d. A shell may have gaps between its marks, so its centre is a mean and needn't be a level. Weight in a distant band can pull a mark far out, and the centre too.", "Densities of states are of both spins, and are converged to about 5%, except beside narrow peaks and in dips. Those at the Fermi level are averaged over about 0.1 eV, so beside a steep edge they take in its tail.", "The rest of the states lies in shells that aren't named, such as most elements' outer s, or in no orbital, as between the atoms. Most metals' empty p shells aren't projected on, so their neighbours' counts and shares take in part of that weight."], "caution": "The crystal's structure or ground state is in some doubt; see the notes after the results.", "values": {"filled_shells": {"Nb 4d": {"electrons_per_atom": 4.1, "centre_eV": -3.11, "lower_mark_eV": -5.2, "upper_mark_eV": -0.9}, "Ru 4d": {"electrons_per_atom": 7.3, "centre_eV": -2.62, "lower_mark_eV": -4.9, "upper_mark_eV": -0.5}, "Cu 3d": {"electrons_per_atom": 9.6, "centre_eV": -3.34, "lower_mark_eV": -4.6, "upper_mark_eV": -1.9}}, "states_at_the_fermi_level_per_eV_per_atom": 0.86, "mean_states_per_eV_per_atom_in_ranges_from_the_fermi_level": {"−1.5 to 0 eV": 0.97, "−0.3 to 0 eV": 1.02, "0 to 0.3 eV": 0.62, "0 to 1.5 eV": 0.52}, "shares_at_the_fermi_level_percent": {"Ru 4d": 73, "Nb 4d": 9, "Cu 3d": 8, "the rest": 10}, "states_at_the_fermi_level_per_eV_per_atom_of_its_element": {"Nb 4d": 0.32, "Ru 4d": 1.26, "Cu 3d": 0.27}}, "structure": {"cell": {"a": 3.94, "c": 3.614}, "sites": [["Nb", "1a", 0, 0, 0], ["Ru", "2e", 0, 0.5, 0.5], ["Cu", "1c", 0.5, 0.5, 0]], "relaxed_in": "r²SCAN", "starting_structure": "a calculated one from the Alexandria database"}, "ground_state": {"method": "r²SCAN", "program": "our DFT code", "energy_above_hull_meV_per_atom": 87, "magnetic_order": "ferromagnetic"}, "notes_on_the_results": {"notes": ["Within 1.5 eV of the Fermi level the density of states, per eV and atom and averaged over about 0.1 eV, is highest (1.27) at the lower end of that range. Within 1.5 eV of the Fermi level it is lowest (0.29) at +0.95 eV.", "The remaining notes are on the crystal's structure and ground state.", "DFT often gives a metal weak moments that the real one lacks, so this one's may not be real.", "The ground state leaves out spin–orbit coupling, which is strong on Ru, and can change or remove the moments, and with them the order and any gap."]}, "run_times": {"this_property": ["Our DFT code, r²SCAN single point with density of states (4 atoms, 810 k-points, 5,202-point k-mesh for the density of states, spin-polarised): 39 s on 4 vCPUs (AMD EPYC)."]}}